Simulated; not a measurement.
{"formula": "Au2GeS3", "space_group": "Cmc2_1", "property": "band gap under pressure", "method": {"name": "r²SCAN+rVV10, from cells of slightly less and more volume with the shape and atoms relaxed, at 0 K", "program": "our DFT code", "known_error": "In our tests of r²SCAN on nine mostly stiff crystals without moments, the gap's dE/d ln V was on average 1.0 eV from the measured one and its dE/dP 7 meV per GPa, though a soft crystal's error per GPa can be many times that."}, "notes": ["Its molecules, chains or layers are only weakly bound to one another, so the modulus, and any slope per GPa, is rough.", "The slopes leave out spin–orbit coupling, which can change them."], "caution": "The crystal's structure or ground state is in some doubt; see the notes after the results.", "structure": {"cell": {"a": 11.521, "b": 7.906, "c": 6.072}, "sites": [["Au", "8b", 0.138, 0.0065, 0], ["Ge", "4a", 0, 0.3608, 0.334], ["S", "4a", 0, 0.376, 0.707], ["S", "8b", 0.1629, 0.2192, 0.2584]], "relaxed_in": "r²SCAN+rVV10", "starting_structure": "a calculated one from the Alexandria database"}, "values": {"gap_slope_with_pressure_meV_per_GPa": -188, "gap_slope_with_log_volume_eV": 3.87, "least_direct_gap_slope_with_log_volume_eV": 1.44, "hydrostatic_bulk_modulus_GPa": 20.5}, "ground_state": {"method": "r²SCAN+rVV10", "program": "our DFT code", "energy_above_hull_meV_per_atom": 49, "band_gap_eV": 1.04, "band_gap_with_spin_orbit_eV": 0.94, "magnetic_order": "none"}, "repeats": [{"of": "a calculation under pressure", "report": ["This is VASP's calculation of the response to pressure, in r²SCAN+rVV10, after the crystal was relaxed again.", "Under pressure: with 2% less and more volume (steps of 0.02 in ln V), and the shape and atoms relaxed, the pressure changes by +0.43 and −0.36 GPa, which is a bulk modulus of 19.8 GPa.", "The r²SCAN+rVV10 gap changes by −74 meV when squeezed and by +71 meV when stretched, so dE/d ln V is 3.62 eV and dE/dP is −182.4 meV per GPa.", "The least direct gap changes by −26 meV when squeezed and by +25 meV when stretched, so its dE/d ln V is 1.27 eV and its dE/dP is −63.9 meV per GPa.", "To allow for noise, this repeat takes a kink 1.5 times as large as a first run would. It may leave a strained cell's shape less fully relaxed, and doesn't refine its search for the band edges."], "run_times": {"this_calculation": ["The learned potential PET-OMat, finite-difference Hessian to precondition DFT's relaxation, 6 runs (12 atoms): 9 to 13 s each on 4 vCPUs, summing to 64 s."]}}], "notes_on_the_results": {"notes": ["With 2% less and more volume (steps of 0.02 in ln V), and the shape and atoms relaxed, the pressure changes by +0.45 and −0.37 GPa, which is a bulk modulus of 20.5 GPa. Each 1% of volume changes a by 0.91%, b by 0.05% and c by 0.04%.", "The r²SCAN+rVV10 gap changes by −78 meV when squeezed and by +77 meV when stretched, so dE/d ln V is 3.87 eV and dE/dP is −188.3 meV per GPa.", "The least direct gap changes by −28 meV when squeezed and by +29 meV when stretched, so its dE/d ln V is 1.44 eV and its dE/dP is −70.0 meV per GPa.", "The remaining notes are on the crystal's structure and ground state.", "Learned potentials relaxed some other structures of this formula and put them higher, and DFT didn't calculate them, so one may still be lower.", "At its size, the gap in r²SCAN+rVV10 is typically 20 to 40% too narrow, by our tests, and can be under half the real one."]}, "run_times": {"this_property": ["Our DFT code, r²SCAN+rVV10 relaxation in a fixed cell, 8 runs (12 atoms, 144 k-points): from 11 s (3 steps) to 25 s (5 steps) on 16 vCPUs (AMD EPYC), summing to 2.2 min.", "Our DFT code, r²SCAN+rVV10 single point with band energies, 3 runs (12 atoms, bands at 42 k-points): from 9 s to 10 s (both of those: 36 k-points) on 16 vCPUs, summing to 29 s.", "Together these used 43 vCPU-minutes."]}}